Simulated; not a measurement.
{"formula": "CuPtS2", "space_group": "Pmna", "property": "band gap", "method": {"name": "HSE06, without phonons or spin–orbit coupling, but for the values that name the coupling", "program": "dft", "known_error": "In our tests HSE06 closed several narrow gaps, of up to 0.3 eV, and an optical one of 0.75 eV. A zero can also be false where the real crystal has a lower symmetry."}, "notes": ["The calculation keeps the crystal's symmetry, so it could miss a gap that needs orbitals or charges to order, or atoms to pair."], "structure": {"cell": {"a": 6.089, "b": 4.822, "c": 4.979}, "sites": [["Cu", "2a", 0, 0, 0], ["Pt", "2c", 0.5, 0.5, 0], ["S", "4g", 0.25, 0.2448, 0.25]], "relaxed_in": "r²SCAN", "starting_structure": "a calculated one, made by putting other elements into a structure from the Materials Project or the Crystallography Open Database and relaxing it with the learned potential PET-OMat"}, "values": {"band_gap_eV": 0.0, "band_gap_with_spin_orbit_eV": 0.0}, "ground_state": {"method": "r²SCAN", "program": "dft", "energy_above_hull_meV_per_atom": 34, "band_gap_eV": 0.0, "band_gap_with_spin_orbit_eV": 0.0, "magnetic_order": "none"}, "notes_on_the_results": {"notes": ["When HSE06 is made self-consistent with spin–orbit coupling, there is still no gap."]}, "run_times": {"this_property": ["HSE06 single point with band energies (8 atoms, 108 k-points, bands at 9 k-points): 2.1 min on 16 vCPUs (AMD EPYC).", "HSE06 single point (8 atoms, 108 k-points): 43 s on 16 vCPUs (AMD EPYC).", "r²SCAN+SOC single point with band energies (8 atoms, 200 k-points, with a search for the band edges over many further k-points): 12 s on 16 vCPUs (AMD EPYC).", "HSE06+SOC single point (8 atoms, 108 k-points): 1.8 min on 16 vCPUs (AMD EPYC).", "Together these used 77 vCPU-minutes."]}}